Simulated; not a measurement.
{"formula": "C5H8ClN5O6", "space_group": "P-1", "property": "effective masses", "method": {"name": "r²SCAN+rVV10 without spin–orbit coupling or phonons, as the bare bands' conductivity masses, averaged over each edge's carriers at 300 K", "program": "The DFT code and BoltzTraP2 26.3.1"}, "notes": ["A carrier's mass is the harmonic mean over directions.", "The distance to the next band is the least at one k-point, among the states within 0.1 eV of the edge.", "Values are capped at 50 mₑ. A heavier mass is only rough, and the interpolation's noise can make it far too light.", "Coordinates of k are in the reciprocal axes of the conventional cell.", "The remaining notes are on the crystal's structure and ground state.", "In a crystal of molecules, the gap in r²SCAN+rVV10 was typically 35 to 45% narrower than by G₀W₀ in our tests."], "values": {"electron_mass_mₑ": 3.9, "electron_masses_by_direction_mₑ": {"at 11° from the normal to the ab plane": 1.9, "at 9° from b": 4.9, "normal to the bc plane": 17}, "electron_density_of_states_mass_mₑ": 5.6, "effective_density_of_conduction_states_at_300_K_per_cm3": 3.4e+20, "conduction_bottom_at": "near k = (0.38, −0.05, 0.05)", "distance_to_the_next_conduction_band_eV": 0.1, "hole_mass_mₑ": 6.1, "hole_masses_by_direction_mₑ": {"at 11° from c": 3.5, "at 11° from the normal to the bc plane": 4.9, "normal to the ac plane": "over 50"}, "hole_density_of_states_mass_mₑ": 6.2, "effective_density_of_valence_states_at_300_K_per_cm3": 3.9e+20, "valence_top_at": "zone-boundary point k = (0.5, −0.5, 0)", "distance_to_the_next_valence_band_eV": 0.23}, "structure": {"cell": {"a": 4.772, "b": 9.715, "c": 9.907, "alpha": 99.76, "beta": 96.39, "gamma": 90.96}, "sites": [["C", "2i", 0.0029, 0.4315, 0.1968], ["C", "2i", 0.0728, 0.2698, 0.5345], ["C", "2i", 0.1012, 0.2557, 0.0386], ["C", "2i", 0.1218, 0.4966, 0.6895], ["C", "2i", 0.2205, 0.479, 0.1288], ["H", "2i", 0.0517, 0.9126, 0.5924], ["H", "2i", 0.0961, 0.1549, 0.9735], ["H", "2i", 0.1486, 0.6675, 0.2998], ["H", "2i", 0.21, 0.7709, 0.837], ["H", "2i", 0.2461, 0.8686, 0.4538], ["H", "2i", 0.3335, 0.2367, 0.3821], ["H", "2i", 0.3851, 0.394, 0.498], ["H", "2i", 0.4194, 0.3655, 0.9604], ["O", "2i", 0.0842, 0.99, 0.2257], ["O", "2i", 0.3036, 0.5486, 0.6317], ["O", "2i", 0.3447, 0.5967, 0.1462], ["O", "2i", 0.4444, 0.8998, 0.0932], ["O", "2i", 0.4867, 0.0765, 0.663], ["O", "2i", 0.4975, 0.875, 0.7682], ["N", "2i", 0.0104, 0.3598, 0.6469], ["N", "2i", 0.0611, 0.7071, 0.8632], ["N", "2i", 0.0821, 0.8471, 0.5047], ["N", "2i", 0.274, 0.3633, 0.0311], ["N", "2i", 0.2856, 0.2991, 0.4687], ["Cl", "2i", 0.3874, 0.9827, 0.2203]], "relaxed_in": "r²SCAN+rVV10", "starting_structure": "a measured one from the Crystallography Open Database"}, "ground_state": {"method": "r²SCAN+rVV10", "program": "dft", "energy_above_hull_meV_per_atom": 415, "magnetic_order": "none"}, "notes_on_the_results": {"notes": ["The conduction band comes within 0.02 eV of its bottom at the zone-boundary point k = (0.5, 0, 0) too.", "The valence band comes within 0.02 eV of its top at the zone-boundary point k = (0.5, 0, 0) too.", "Holes, whose edge lies at the zone-boundary point k = (0.5, −0.5, 0): 3.47 mₑ at 11° from c, 4.87 at 11° from the normal to the bc plane and 830 normal to the ac plane, with a harmonic mean of 6.06. Their band comes within 0.02 eV of that edge at the zone-boundary point k = (0.5, 0, 0), where the gap counts as direct. Their density-of-states mass, with all bands and valleys, is 6.19 mₑ. At the edge's own wavevector, the next band lies 0.39 eV lower. Among the states within 0.1 eV of the edge, that vertical distance falls to about 0.23 eV."], "on_the_method": {"known_error": "We have no test on crystals of molecules or on bands as narrow as its electrons' and holes', whose masses depend strongly on the functional, and whose real carriers often hop as small polarons."}}, "run_times": {"this_property": ["r²SCAN+rVV10 single point with band energies, 6 runs (50 atoms, 24 k-points): from 8 s (bands at 1 k-point) to 43 s (bands at 320 k-points) on 16 vCPUs, summing to 2.8 min.", "BoltzTraP2, band interpolation and Boltzmann transport (50 atoms, 4 bands, 505 irreducible k-points): 6 s on 4 vCPUs (AMD EPYC).", "Together these used 46 vCPU-minutes."]}}